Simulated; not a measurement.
{"formula": "Mg4Pt5In", "space_group": "P4/mmm", "property": "electric field gradients and quadrupole couplings", "method": {"name": "r²SCAN", "program": "dft", "known_error": "These runs use's own PAW data, which differ from the ground state's."}, "notes": ["The gradients are for atoms at rest. Vzz is the tensor's principal value of largest size. A coupling is the size of eQVzz/h, for the isotope's tabulated quadrupole moment Q (Stone, IAEA, INDC(NDS)-0833, 2021). A site's number counts its element's sites in the structure's order.", "Spin–orbit coupling is left out, which can move the gradients at and beside Pt and In. In our tests it moved some heavy elements' by next to nothing, and Bi's in Bi₂Se₃ by over half."], "caution": "Some of these results are doubtful; see the notes after them.", "values": {"sites": {"Mg1": {"Vzz_1e21_V_per_m2": -0.68, "asymmetry": 0.0, "isotope": "25Mg", "quadrupole_coupling_size_MHz": 3.27, "highest_NQR_line_MHz": 0.981}, "Mg2": {"Vzz_1e21_V_per_m2": -0.49, "asymmetry": 0.0, "isotope": "25Mg", "quadrupole_coupling_size_MHz": 2.34, "highest_NQR_line_MHz": 0.702}, "Pt1": {"Vzz_1e21_V_per_m2": 20.1, "asymmetry": 0.0, "Vzz_axis": "along c"}, "Pt2": {"Vzz_1e21_V_per_m2": 20.0, "asymmetry": 0.0, "Vzz_axis": "along c"}, "Pt3": {"Vzz_1e21_V_per_m2": 9.73, "asymmetry": 0.0, "Vzz_axis": "along c"}, "In": {"Vzz_1e21_V_per_m2": -5.28, "asymmetry": 0.0, "isotope": "115In", "quadrupole_coupling_size_MHz": 98.6, "highest_NQR_line_MHz": 16.4}}}, "structure": {"cell": {"a": 2.982, "c": 17.866}, "sites": [["Mg", "2g", 0, 0, 0.0977], ["Mg", "2g", 0, 0, 0.2923], ["Pt", "1c", 0.5, 0.5, 0], ["Pt", "2h", 0.5, 0.5, 0.1955], ["Pt", "2h", 0.5, 0.5, 0.3934], ["In", "1b", 0, 0, 0.5]], "relaxed_in": "r²SCAN", "starting_structure": "a calculated one from the Alexandria database"}, "ground_state": {"method": "r²SCAN", "program": "dft", "energy_above_hull_meV_per_atom": 30, "magnetic_order": "none"}, "notes_on_the_results": {"notes": ["By Löwdin's projections in the DFT code, Pt1's d orbitals hold 9.41 electrons, and dxy + dx²−y² − (dxz + dyz)/2 − dz² is −0.07, with z along the axis of Vzz; Pt2's d orbitals hold 9.41 electrons, and dxy + dx²−y² − (dxz + dyz)/2 − dz² is −0.07, with z along the axis of Vzz; Pt3's d orbitals hold 9.25 electrons, and dxy + dx²−y² − (dxz + dyz)/2 − dz² is −0.07, with z along the axis of Vzz. These counts move charge from anions to cations, so they compare only between sites with like neighbours, and to about 0.03 electron. A positive imbalance makes Vzz more positive, but uneven p orbitals, which aren't counted, often outweigh it.", "The gradient at Pt1, Pt2 and Pt3 is what is left of large parts that cancel.", "At Mg1, Mg2 and In, a coarser mesh of k-points may change the gradient by up to a quarter, or by 0.04 × 10²¹ V/m² where it is small.", "We haven't compared a gradient at Pt1, Pt2 and Pt3 with measurement, so the known error doesn't cover it."]}, "run_times": {"this_property": ["r²SCAN single point with electric field gradients (10 atoms, 2,400 k-points): 60 s on 4 vCPUs (Intel Xeon).", "r²SCAN single point with electric field gradients on a coarser k-mesh as a check (10 atoms, 1,156 k-points): 73 s on 4 vCPUs (Intel Xeon).", "r²SCAN single point (10 atoms, 576 k-points): 25 s on 4 vCPUs (AMD EPYC).", "Together these used 11 vCPU-minutes."]}}